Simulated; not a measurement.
{"formula": "SrInGe", "space_group": "Pnma", "property": "Bader charges", "method": {"name": "r²SCAN, with Bader's analysis of the density", "program": "our DFT code", "known_error": "In our tests on over 100 crystals, our DFT code's and VASP's mean charges of an element differed by 0.01 e in the median, and by about 0.3 e at most, in perchlorates, where our DFT code's match a calculation with all the electrons."}, "notes": ["A Bader charge is not an oxidation state: in a salt it's usually smaller, and in an alloy it also counts how the atoms share the space.", "Our own script averages the atoms' charges, and gives any maximum of the density on a bond between two like atoms of a non-metal or metalloid to those atoms.", "Electrons between the atoms, as in an electride, count as an atom's unless the density has a maximum there."], "caution": "The crystal's structure or ground state is in some doubt; see the notes after the results.", "structure": {"cell": {"a": 7.613, "b": 4.431, "c": 9.691}, "sites": [["Sr", "4c", 0.0172, 0.25, 0.1846], ["In", "4c", 0.1492, 0.25, 0.5694], ["Ge", "4c", 0.2738, 0.25, 0.9029]], "relaxed_in": "r²SCAN", "starting_structure": "a calculated one from the Alexandria database"}, "values": {"mean_charges_e": {"Sr": 1.34, "In": -0.15, "Ge": -1.2}, "mean_basin_volumes_Å3": {"Sr": 20.7, "In": 28.8, "Ge": 32.2}}, "ground_state": {"method": "r²SCAN", "program": "our DFT code", "energy_above_hull_meV_per_atom": 40, "magnetic_order": "none"}, "notes_on_the_results": {"notes": ["The remaining notes are on the crystal's structure and ground state.", "Another structure of this formula, one built by analogy with a form of SrGaGe, in space group P6_3/mmc, lies 24 meV per atom below the crystal."]}, "run_times": {"this_property": ["Our DFT code, r²SCAN single point with Bader charges (12 atoms, 280 k-points): 15 s on 16 vCPUs (Intel Xeon)."]}}